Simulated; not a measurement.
{"formula": "BaLa5Zn4", "space_group": "P4/mmm", "property": "plasma frequency and Fermi velocity", "method": {"name": "r²SCAN", "program": "The DFT code and BoltzTraP2 26.3.1", "known_error": "In our tests on 28 metals, its plasma frequencies missed the measured ones by 13% in the median and were mostly too high, most of all in the magnets Fe and FeSn, at 1.7 and 2.6 times the measured."}, "notes": ["BoltzTraP2 interpolated the bands from 3125 irreducible k-points. The sums over the Fermi surface are at 300 K, without spin–orbit coupling. The plasma frequency is Drude's, unscreened. All electrons are taken to have one mean free path λ, which isn't calculated. Correlations that make electrons heavier are left out.", "These are the figures of the magnetic order that is given, and can change much with that order."], "caution": "The crystal's structure or ground state is in some doubt; see the notes after the results.", "structure": {"cell": {"a": 3.81, "c": 21.323}, "sites": [["Ba", "1a", 0, 0, 0], ["La", "1d", 0.5, 0.5, 0.5], ["La", "2h", 0.5, 0.5, 0.1619], ["La", "2h", 0.5, 0.5, 0.3264], ["Zn", "2g", 0, 0, 0.2403], ["Zn", "2g", 0, 0, 0.4128]], "relaxed_in": "r²SCAN", "starting_structure": "a calculated one from the Alexandria database"}, "values": {"plasma_frequency_eV": 2.86, "rms_fermi_velocity_1e5_m_per_s": 3.24, "resistivity_times_mean_free_path_1e-16_ohm_m2": 22.8, "lowest_plasma_frequency_eV": 1.48, "highest_plasma_frequency_eV": 3.35, "resistivity_times_mean_free_path_along_best_axis_1e-16_ohm_m2": 17.6, "resistivity_times_mean_free_path_along_worst_axis_1e-16_ohm_m2": 55.7, "spin_polarisation_of_current_percent": -2}, "ground_state": {"method": "r²SCAN", "program": "dft", "energy_above_hull_meV_per_atom": 39, "magnetic_order": "ferromagnetic", "kind_of_order_is_decided_in_this_method": false}, "notes_on_the_results": {"notes": ["The plasma frequency is 3.35 eV in the ab plane and 1.48 along c, with a root mean square of 2.86.", "The resistivity times λ is 17.6 × 10⁻¹⁶ Ω m² in the ab plane and 55.7 along c, with a harmonic mean of 22.8.", "The mean plasma frequency is 2.01 eV for the majority spin and 2.04 eV for the minority spin, which add in squares. In these sums the two spins have 0.60 and 0.33 states per eV and atom, with root-mean-square velocities of 2.83 and 3.86 × 10⁵ m/s. With one relaxation time, the current's spin polarisation is 2%, in favour of the minority spin.", "The remaining notes are on the crystal's structure and ground state.", "The magnetic order is undecided, since the lowest states are too close to rank with confidence. DFT often gives a metal weak moments that the real one lacks, so this one's may not be real."]}, "run_times": {"this_property": ["r²SCAN single point with band energies, 15 runs (10 atoms, 324 k-points, spin-polarised): from 36 s (bands at 44 k-points) to 2.6 min (bands at 571 k-points) on 16 vCPUs, summing to 16 min.", "BoltzTraP2, band interpolation and Boltzmann transport, 6 runs (10 atoms, 20 bands): from 6 s (44 irreducible k-points) to 1.9 min (3,125 irreducible k-points) on 4 vCPUs (AMD EPYC), summing to 2.8 min.", "Together these used 4.5 vCPU-hours."]}}